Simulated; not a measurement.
{"film": "amorphous In–Ga–Zn oxide (In:Ga:Zn = 1:4:1)", "defect": "one added H", "method": "Plane-wave PAW DFT in VASP 6.6.1, with the potentials In_d, Ga_d_GW, Zn, O and H, at 450 eV, in a periodic amorphous cell of about 72 metal atoms, made self-consistent at the one k-point (¼, ¼, ¼). Each run begins with a rough one in PBEsol, which in a charged cell gives a BRMIX warning, as it starts from neutral atoms. Every run is a single point at a structure that r²SCAN relaxed in our DFT code, in a cell that a learned potential had quenched. A defect's structure is a minimum from a search about one site. It needn't be the lowest there, nor its charge the stable one. The cell has one defect for about 100 O, and a uniform background cancels any charge. Its O are matched to the perfect film's by the least movement, which also names any vacant site, and a distance from the defect is from the nearest of that site and its H. r²SCAN and LAK are meta-GGAs, and HSE06 is a screened hybrid. A hyperfine coupling, as ESR or ENDOR sees it, is between the cell's one unpaired electron and a nucleus, with the atoms at rest, scalar relativity and no spin–orbit coupling. It has an isotropic (Fermi contact) part and a dipolar one, and its principal values include both. The core's polarisation is included for O, and left out for the metals. The nuclear g-factors are 5.586 for ¹H, −0.758 for ¹⁷O, 1.231 for ¹¹⁵In, 1.344 for ⁶⁹Ga and 0.350 for ⁶⁷Zn, from PySCF's table. An atom's spin is that within its own sphere, so the atoms' spins add up to less than one, and H's small sphere holds only about 37% of a neutral H atom's. The spread is the share of the atoms over which the spin lies, by the participation ratio of their spins' sizes. The pattern's standard deviation is that in field of all the ESR lines together, resolved splittings included, from the couplings of all the cell's In, Ga and H, taken as those isotopes, over all directions, at a g of 2 and in a much greater field. It isn't one line's width, and where one nucleus gives most of it, ESR may see separate lines. In, Ga and Zn count as bonded to O within 2.65, 2.35 and 2.5 Å, and to H within 2.45, 2.2 and 2.25, and H to O within 1.3.", "film's_making": "The film is modelled by 8 cubic, periodic and stoichiometric cells of 174 atoms, with no surface and no hydrogen of their own. A learned potential cooled each from a melt, at 10 K/ps from 1,900 to 700 K, at no pressure. r²SCAN relaxed the cells to zero pressure, though a cube keeps a shear stress of about 1 GPa, and aged them: it put a vacancy (neutral, and +2) or a proton at each O, or a hydride beside each metal atom, relaxed, undid that and relaxed again, and kept any form that was over 0.04 eV lower with no O–O or metal–metal bond. A wider search can still find lower ones. A sputtered or ALD film isn't made so, and its structure may differ.", "known_errors": "Such a form is almost never the stable one, and many sites have none. Of about 2,100, 99% lay over the mean of the two neighbouring charges in HSE06, and a neutral H atom by 1.7 to 3.2 eV. In eight small radicals in r²SCAN, each element's largest principal values were on average within 3% of those of PySCF with all electrons. In another, whose spin lies in a p orbital of O, r²SCAN's isotropic part there was 50% too large, and HSE06's 4%. At a Zn with spin in its d shell, the core's term that is left out can exceed the isotropic coupling. In six defects' cells in r²SCAN, four k-points moved the largest isotropic coupling by at most 3%, though in three the gap closed, so a larger cell, which wasn't tried, might not hold the electron so. LAK's and HSE06's values are at r²SCAN's structure, and would differ at their own. No second code has repeated a film.", "lab_check": "Against the largest principal values at ten nuclei, of interstitial Zn in ZnSe, H in CaF₂, muonium in MgO and the radicals ZnH, GaO and InO, HSE06's median miss was 5%, with eight within 30%, which passes our bars of 15% and three quarters. r²SCAN's was 5%, and LAK's 6%. But the only Ga and In among them, in GaO and InO, were 46 and 68% too small in HSE06, 30 and 44% in r²SCAN, and 10 and 12% in LAK. We found no measured coupling of a vacancy, or in a film.", "series": "Hyperfine couplings: added H atoms in amorphous In–Ga–Zn oxide (In:Ga:Zn = 1:4:1)", "cell": {"name": "cell 2, site 131", "atoms_with_no_defect": "In12 Ga48 Zn12 O102", "side_Å": 12.82, "film's_density_g/cm³": 5.53}, "charge": "0", "hydrogen_is": "a hydroxyl", "atoms_within_4_Å_of_the_defect_or_described_below,_by_their_numbers_in_this_cell,_xyz_in_Å": "H 174: 0.00 0.00 0.00; O 120: -0.84 0.50 0.17; Ga 29: 1.94 -0.79 -0.04; Ga 37: -2.17 -0.79 -0.67; Zn 65: -1.01 0.81 2.03; O 149: -1.15 0.14 -2.20; Ga 46: -0.68 1.88 -1.66; O 142: 2.06 -0.50 1.82; O 73: 2.59 0.73 -0.80; O 172: 0.14 -2.79 1.47; O 151: -2.51 -1.60 1.12; O 127: 0.73 2.94 -1.02; O 84: 1.78 2.25 1.54; Ga 32: 0.89 -1.60 2.72; Ga 15: 2.32 2.47 -0.22; Ga 21: -0.05 -0.77 -3.32; O 160: -0.34 -0.40 3.41; O 131: 2.70 -2.38 -0.46; O 89: -3.64 0.27 -0.27; O 144: -1.01 2.77 2.27; O 85: 0.17 -2.55 -2.79; O 95: -2.54 -2.33 -1.63; O 75: -2.31 2.70 -1.49; Ga 24: -1.69 -3.06 1.89; Ga 36: 2.91 1.06 2.58; In 3: -4.11 -0.30 1.78", "about_this_form": ["In r²SCAN this form's highest filled level lies over the conduction edge or within 0.3 eV of it, so in a larger cell the band may take its electrons."], "electrons": "one more than O²⁻, OH⁻, H⁻ and H₂ need", "spin's_spread": {"r²SCAN": 0.033, "LAK": 0.032, "HSE06": 0.028}, "atom_with_the_most_spin_in_its_sphere": {"r²SCAN": "Ga 29", "LAK": "Ga 29", "HSE06": "Ga 29"}, "nuclei,_which_are_any_H_and_the_atoms_with_the_most_spin_or_contact_density": [{"nucleus": "¹H of atom 174", "neighbours_(and_how_many_O_each_metal_has)": "nearest O at 0.995 and 2.49 Å; its O has Zn at 1.89 Å (4 O), Ga at 2.03 Å (5 O), Ga at 2.29 Å (5 O)", "spin_in_s,_p_and_d": {"r²SCAN": "-0.001 0.017 0.000", "LAK": "-0.003 0.020 0.000", "HSE06": "-0.001 0.017 0.000"}, "isotropic_coupling_MHz": {"r²SCAN": -8.3, "LAK": -15.2, "HSE06": -13.6}, "principal_values_MHz": {"r²SCAN": [-33.1, -33.3, 41.4], "LAK": [39.6, -42.4, -42.7], "HSE06": [37.0, -38.8, -39.1]}}, {"nucleus": "⁶⁹Ga of atom 29", "neighbours": "O at 1.81, 1.83 and 1.88 Å; nearest metal Zn at 2.96 Å", "from_the_defect_Å": 2.09, "in_the_perfect_film": "O at 1.80, 1.83, 1.87 and 1.88 Å; nearest metal Ga at 2.96 Å", "moved_from_there_Å": 0.53, "spin_in_s,_p_and_d": {"r²SCAN": "0.105 0.109 0.013", "LAK": "0.112 0.113 0.011", "HSE06": "0.112 0.115 0.016"}, "isotropic_coupling_MHz": {"r²SCAN": 2059, "LAK": 2180, "HSE06": 2160}, "principal_values_MHz": {"r²SCAN": [1983, 1987, 2207], "LAK": [2098, 2101, 2340], "HSE06": [2080, 2083, 2317]}}, {"nucleus": "¹⁷O of atom 131", "neighbours_(and_how_many_O_each_metal_has)": "Ga at 1.81 Å (3 O), Ga at 2.09 Å (5 O), In at 2.09 Å (5 O)", "from_the_defect_Å": 3.63, "in_the_perfect_film": "Ga at 1.80 Å (4 O), In at 2.03 Å (5 O)", "moved_from_there_Å": 0.58, "spin_in_s,_p_and_d": {"r²SCAN": "0.005 0.075 0.000", "LAK": "0.006 0.079 0.000", "HSE06": "0.006 0.076 0.000"}, "isotropic_coupling_MHz": {"r²SCAN": -48.2, "LAK": -50.6, "HSE06": -46.8}, "principal_values_MHz": {"r²SCAN": [-32.5, -33.3, -78.7], "LAK": [-35.5, -36.2, -80.0], "HSE06": [-30.6, -31.7, -78.1]}}, {"nucleus": "¹⁷O of atom 120", "neighbours_(and_how_many_O_each_metal_has)": "Zn at 1.89 Å (4 O), Ga at 2.03 Å (5 O), Ga at 2.29 Å (5 O); H at 0.995 Å", "from_the_defect_Å": 1.0, "in_the_perfect_film": "Ga at 1.88 Å (4 O), Zn at 1.91 Å (4 O), Ga at 1.91 Å (5 O)", "moved_from_there_Å": 0.91, "spin_in_s,_p_and_d": {"r²SCAN": "0.008 0.058 0.000", "LAK": "0.008 0.066 0.000", "HSE06": "0.009 0.057 0.000"}, "isotropic_coupling_MHz": {"r²SCAN": -79, "LAK": -79, "HSE06": -80}, "principal_values_MHz": {"r²SCAN": [-66, -66, -103], "LAK": [-66, -66, -104], "HSE06": [-68, -68, -106]}}, {"nucleus": "⁶⁹Ga of atom 36", "neighbours": "O at 1.87, 1.94, 1.94, 1.97, 2.14 and 2.32 Å; nearest metal Ga at 2.90 Å", "from_the_defect_Å": 4.03, "in_the_perfect_film": "O at 1.87, 1.91, 1.95, 1.97, 2.16 and 2.28 Å; nearest metal Ga at 2.91 Å", "moved_from_there_Å": 0.02, "spin_in_s,_p_and_d": {"r²SCAN": "0.004 0.002 0.000", "LAK": "0.003 0.002 0.000", "HSE06": "0.003 0.002 0.000"}, "isotropic_coupling_MHz": {"r²SCAN": 75.0, "LAK": 65.9, "HSE06": 64.6}, "principal_values_MHz": {"r²SCAN": [73.3, 73.6, 78.1], "LAK": [64.2, 64.5, 69.1], "HSE06": [62.9, 63.2, 67.8]}}, {"nucleus": "⁶⁹Ga of atom 15", "neighbours": "O at 1.84, 1.85, 1.86 and 1.90 Å; nearest metal Ga at 3.13 Å", "from_the_defect_Å": 3.4, "in_the_perfect_film": "O at 1.85, 1.85, 1.85 and 1.89 Å; nearest metal Ga at 3.12 Å", "moved_from_there_Å": 0.08, "spin_in_s,_p_and_d": {"r²SCAN": "0.002 0.000 0.000", "LAK": "0.002 0.000 0.000", "HSE06": "0.002 0.000 0.000"}, "isotropic_coupling_MHz": {"r²SCAN": 43.0, "LAK": 34.5, "HSE06": 33.3}, "principal_values_MHz": {"r²SCAN": [42.2, 42.8, 44.1], "LAK": [33.7, 34.2, 35.7], "HSE06": [32.5, 33.0, 34.4]}}, {"nucleus": "¹¹⁵In of atom 3", "neighbours": "O at 2.06, 2.12, 2.16, 2.18 and 2.24 Å; nearest metal Zn at 2.92 Å", "from_the_defect_Å": 4.49, "in_the_perfect_film": "O at 2.06, 2.11, 2.14, 2.18 and 2.25 Å; nearest metal Zn at 2.94 Å", "moved_from_there_Å": 0.05, "spin_in_s,_p_and_d": {"r²SCAN": "0.002 0.000 0.000", "LAK": "0.001 0.000 0.000", "HSE06": "0.001 0.000 0.000"}, "isotropic_coupling_MHz": {"r²SCAN": 58.8, "LAK": 39.6, "HSE06": 34.6}, "principal_values_MHz": {"r²SCAN": [58.5, 58.9, 59.2], "LAK": [39.2, 39.6, 39.9], "HSE06": [34.3, 34.7, 34.9]}}], "ESR_pattern's_standard_deviation_mT": {"whole": {"r²SCAN": 82.9, "LAK": 87.5, "HSE06": 86.6}, "without_the_nucleus_that_adds_most": {"r²SCAN": 9.6, "LAK": 7.2, "HSE06": 6.3}}, "run_times": ["r²SCAN single point with spin, and hyperfine couplings, in VASP (175 atoms): 1,118 s on 16 vCPUs (Intel Xeon).", "LAK single point with spin, and hyperfine couplings, in VASP (175 atoms): 2,975 s on 16 vCPUs (AMD EPYC).", "HSE06 single point with spin, and hyperfine couplings, in VASP (175 atoms): 5,011 s on 32 vCPUs (Intel Xeon)."]}